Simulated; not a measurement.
{"reaction": "[SnF₂(OH)₄]²⁻ + 2 H⁺ + 2 e⁻ ⇌ [SnF₂(OH)₂]²⁻ + 2 H₂O", "what": "Reduction of Sn(IV) with 2 × fluoride, at a net charge of −2, to Sn(II), with a proton for each electron", "ligand": {"name": "fluoride", "as_a_neutral_molecule": "HF", "SMILES_without_its_movable_protons,_and_with_its_donors_numbered": "[F-:1]"}, "about": "An equilibrium in water at 25 °C and infinite dilution, of the sort that decides what wet etches, cleans and polishes dissolve and keep in solution. A complex here has one central atom, and is given in its lowest form found, with whatever number of bound waters that has. Ions and ligands are crossed to fill series, so many of these species would really precipitate, polymerise or react further, or form too slowly to be seen, and none of that is considered.", "series": ["Reduction of M(IV) with 2 × fluoride, at a net charge of −2, to M(II), with a proton for each electron", "Reduction of Sn(IV) with 2 × L, at a net charge of −2, to Sn(II), with a proton for each electron", "Reduction of Sn(IV) with n × fluoride, at a net charge of −2, to Sn(II), with a proton for each electron", "Reduction of Sn(IV) with 2 × fluoride, at a net charge of q, to Sn(II), with a proton for each electron"], "method": {"solvent": "There are two models of the water, both inside a continuum. The fuller one gives each solute 12 explicit outer waters, beyond any that are bound to its centre. The other has no outer waters. The continuum has no hydrogen bonds, and hydrates small or highly charged ions too weakly, so without outer waters a reaction that neutralises charge is often too favourable by many powers of ten.", "structures": "The learned potential OrbMol-v2, with a cheap continuum and corrections from DFT, searched the number of bound waters, the donors, the protons' places, the shape and the conformation. The lowest forms were then relaxed in B3LYP-D4 by PySCF, in C-PCM water with SMD's radii, with def2-SVP on H to F, def2-TZVP on heavier atoms (less the main groups' f functions), and diffuse functions on N, chalcogens and halogens. They were ranked by their free energy in ωB97M-V, the main method, less 8 kJ/mol for each bound water, which is our estimate of its gain from outer waters. The lowest was given outer waters, as were any close second and any likely form with one or two more bound waters, which may last only among outer ones. The lowest of those was then taken, by that method and the potential's vibrations, or by DFT's own where those were in doubt. It's used in every method. The model with no outer waters uses the form from which that cluster was begun, which needn't be its own lowest. Except under its clusters, a species is described below as it is with no outer waters.", "outer_waters": "The learned potential searched about 250 arrangements of the outer waters on that form, and B3LYP-D4 relaxed the whole of the likeliest cluster in which the solute keeps its protons and ligands. Its vibrations are from one-sided differences of DFT's forces, less the potential's estimate of their anharmonic error. A solute X has the chemical potential of X(H₂O)₁₂, less that of (H₂O)₁₂ at a twelfth of the liquid's concentration. One minimum so stands for the liquid's many arrangements. Bound waters may come off as it relaxes, which leaves more than 12 outer ones, and those further ones are subtracted at water's own chemical potential. The solute's conformation isn't searched again among the waters, so it may keep an inner hydrogen bond that they would really open. A free ligand, or an ion with only water's ligands, usually has the mean of two or three independent searches. Any CCSD(T) value with outer waters is ωB97M-V's, plus what CCSD(T) changes in the reaction without them, in which each proton is for this counted as H₃O⁺ less H₂O. There is none if a species has another form among the waters.", "free_energies": "All methods share the terms for nuclear motion: a rigid rotor with B3LYP-D4's unscaled harmonic vibrations, from differences of its forces, with Grimme's free-rotor entropy for modes under about 100 cm⁻¹. Small imaginary wavenumbers, which waters' nearly free turns often give, count as real. The terms include the spin's multiplicity and the symmetry number, which for a complex and its clusters is that of its donors on the nearest ideal polyhedron, halved if it's chiral and its ligand isn't. A linear complex has the whole molecule's, if that is larger. Other forms, conformers and orbital degeneracy aren't counted. Solutes are at 1 mol/L, and water is the pure liquid.", "energies": "Final energies are single points by PySCF, in the def2-TZVPD basis with density fitting, in SMD's continuum of water at 25 °C, with SMD18's radii for Br and I and at least 2 Å for each metal. Elements past Kr have def2's scalar-relativistic core potentials, and there is no other relativity, no spin–orbit coupling and no counterpoise correction. The second continuum is C-PCM, with 1.2 times the van der Waals radii (1.32 Å for H, and at least 2.4 Å for metals) and no surface tensions. The values in a vacuum are on the same structures. There most ions with two or more negative charges don't bind their last electrons, which only the basis holds in. CCSD(T) is a composite estimate of its basis limit in a vacuum, with ωB97M-V's solvation energy added: Hartree–Fock in quadruple zeta, MP2's correlation extrapolated from triple and quadruple zeta (both by PySCF), and Psi4's DLPNO-CCSD(T) less its local MP2 in triple zeta, with its normal cut-offs, but for a tight one on pairs and looser ones on triples. The bases are jun-cc-pV(n+d)Z for H, B to F and Al to Cl, cc-pwCVnZ for the d block, and aug-cc-pwCVnZ less its highest diffuse shell for the heavier p block, with core potentials from Cu on. The d block's outer cores and the heavier p block's d shells are correlated, and other cores are frozen. On 14 small reactions of ours, the local approximation was 0.014 eV (0.6% of their mean size) from canonical CCSD(T) on average, and at most 0.04 eV (3%), and bound every complex a little too weakly.", "water": "With outer waters, a water molecule's chemical potential is the step from (H₂O)₁₂ to (H₂O)₁₃, by the means of about 16 searches of each. Without them, it's that of one molecule in the continuum, at 55.34 mol/L.", "electrons": "The electron is at the standard hydrogen electrode, with H₂ gas at 1 bar calculated in the same method.", "properties": "Charges, spins and Wiberg's bond orders are of ωB97M-V's orbitals in SMD, in intrinsic atomic orbitals that are built on the free atoms' Hartree–Fock orbitals. The frontier levels are that calculation's too, where the lowest empty one is often a diffuse state, and the dipole is about the centre of mass.", "tests": "Of 464 species that were searched again with twice the starts, 13 came out over 14 kJ/mol lower with outer waters, which is 2.5 powers of ten in a constant, and 13 as much higher. The largest fall was 25 kJ/mol. Of 925 searches of outer waters on ions that had several, 1 ended over 25 kJ/mol above their middle one, or the lower of two. Such a stray is left out, but wouldn't be noticed in a complex with a ligand, which nearly always has only one. In 189 reactions with no outer waters, ωB97M-V/def2-QZVPPD was 2.9 kJ/mol from the main method on average (4.2% of their free energies' mean size). In 189 reactions with no outer waters, ωB97M-V by Psi4 was 0.9 kJ/mol from the main method on average (1.3% of their free energies' mean size).", "runs": "The runs below include those on rival forms, whose warnings needn't apply to the forms that are used."}, "results": [{"model": "with 12 outer waters", "equation": "[SnF₂(OH)₄]²⁻ + 2 H⁺ + 2 e⁻ ⇌ [SnF₂(OH)₂]²⁻ + 2 H₂O", "known_error": "Against 76 potentials that were measured, or follow from measured constants, ωB97M-V's values with 12 outer waters were 0.20 V off on average (34% of their mean size), with a mean error of +0.12. The other methods' average misses were: PBE0-D3(BJ) 0.19, r²SCAN-D4 0.31, CCSD(T) 0.08 (on 12). Between like-charged cases that differ only in the ion or the ligand, the 104 changes were off by 35% of their measured mean size, and 96% of the 83 of 0.2 V or more had the right sign. Within one oxidation state, the 46 changes were off by 14% of their measured mean size, and 100% of the 35 of 0.2 V or more had the right sign. The check of ωB97M-V, whose marks were 0.3 V, 50% and 85%, was passed. For the 2 with this case's charges, the mean error was −0.12. For the 4 with this ion, the mean error was −0.08. Too few have this ligand to give an error for those.", "scatter": "Independent searches of one solute's outer waters scatter by about 6 kJ/mol, which here is a standard deviation of about 0.04 in the value.", "standard potential against the hydrogen electrode, in V": {"ωB97M-V": -0.04, "PBE0-D3(BJ)": 0.08, "r²SCAN-D4": -0.08, "CCSD(T)": -0.12}, "agreement": "The 4 methods differ in sign, and span 0.20. They share the structures and the model of the water, whose errors aren't in that spread."}, {"model": "with no outer waters", "equation": "[SnF₂(OH)₄]²⁻ + 2 H⁺ + 2 e⁻ ⇌ [SnF₂(OH)₂]²⁻ + 2 H₂O", "known_error": "Against 76 potentials that were measured, or follow from measured constants, ωB97M-V's values with no outer waters were 0.47 V off on average (83% of their mean size), with a mean error of +0.43. The other methods' average misses were: PBE0-D3(BJ) 0.36, r²SCAN-D4 0.27, LC-ωPBE-D3(BJ) 0.44, CCSD(T) 0.29 (on 12). Between like-charged cases that differ only in the ion or the ligand, the 104 changes were off by 29% of their measured mean size, and 99% of the 83 of 0.2 V or more had the right sign. Within one oxidation state, the 46 changes were off by 18% of their measured mean size, and 100% of the 35 of 0.2 V or more had the right sign. The check of ωB97M-V, whose marks were 0.3 V, 50% and 85%, was missed. For the 2 with this case's charges, the mean error was −0.19. For the 4 with this ion, the mean error was +0.70. Too few have this ligand to give an error for those.", "standard potential against the hydrogen electrode, in V": {"ωB97M-V": -0.09, "PBE0-D3(BJ)": -0.02, "r²SCAN-D4": -0.18, "LC-ωPBE-D3(BJ)": -0.17, "CCSD(T)": -0.16}, "agreement": "The 5 methods agree in sign, and span 0.16. They share the structures and the model of the water, whose errors aren't in that spread.", "in_another_continuum": {"ωB97M-V in C-PCM": -0.08}}], "change_per_unit_of_pH_V": -0.059, "free_energy's_parts_kJ_per_mol, with H₂ as the reductant": {"ωB97M-V energy in a vacuum": 75.5, "ωB97M-V SMD solvation": -51.5, "B3LYP-D4 nuclear motion, with spin and symmetry": -7.1, "total with no outer waters": 17.0, "ωB97M-V change to the model with outer waters": -8.3, "total with 12 outer waters": 8.6}, "species": [{"species": "[SnF₂(OH)₄]²⁻", "spin": "singlet", "coordination_number": 6, "shape": "octahedral", "opposite_each_other": ["F and OH", "F and OH", "OH and OH"], "bonds_to_the_centre": [{"donor": "F", "B3LYP-D4_lengths_Å": [2.06, 2.06], "ωB97M-V_bond_orders": [0.41, 0.41]}, {"donor": "OH", "B3LYP-D4_lengths_Å": [2.064, 2.069, 2.07, 2.079], "ωB97M-V_bond_orders": [0.54, 0.52, 0.53, 0.51]}], "ωB97M-V_charges_e": {"Sn": 1.97, "F, on average": -0.72, "OH, on average": -0.63}, "most_positive_proton": {"on": "O", "ωB97M-V_charge_e": 0.377, "B3LYP-D4_bond_length_Å": 0.969}, "ωB97M-V_levels_eV": {"highest filled": -10.093, "lowest empty": 0.584}, "ωB97M-V_dipole_D": 4.24, "ωB97M-V_SMD_solvation_energy_kJ_per_mol": -903.3, "CCSD_T1_diagnostic": 0.0155, "B3LYP-D4_zero_point_energy_kJ_per_mol": 141.3, "symmetry_number": 2, "searched": {"relaxations by the learned potential": 264, "constitutions ranked by DFT": 6, "forms that DFT began to relax": 6}, "B3LYP-D4_harmonic_wavenumbers_cm⁻¹": "126 134 143 153 174 197 198 210 211 217 226 238 249 397 407 467 480 504 516 776 787 805 813 3796 3797 3802 3805", "B3LYP-D4_atoms_Å": "Sn 0.000 0.000 0.000; F -1.052 1.482 0.969; F -0.330 -1.179 1.657; O 0.152 1.148 -1.715; O 1.653 0.856 0.904; O 1.139 -1.575 -0.737; O -1.773 -0.706 -0.788; H 0.933 1.719 -1.648; H 2.430 0.321 0.681; H 1.378 -1.384 -1.657; H -2.149 -1.361 -0.181", "its_clusters_with_outer_waters": [{"hydrogen_bonds_given_to_the_outer_waters": 4, "hydrogen_bonds_taken_from_them": 10, "ωB97M-V_charge_on_them_e": -0.63, "B3LYP-D4_bonds_to_the_centre_Å": {"F": [2.056, 2.058], "OH": [2.048, 2.074, 2.075, 2.084]}, "ωB97M-V_chemical_potential_less_that_with_no_outer_waters_kJ_per_mol": -28.8}], "the_first_cluster's_B3LYP-D4_atoms_Å": "Sn 0.000 0.000 0.000; F -0.931 1.428 1.150; F -0.020 -1.219 1.658; O -0.047 1.265 -1.644; O 1.780 0.822 0.678; O 1.020 -1.528 -0.985; O -1.843 -0.716 -0.537; H 0.563 2.012 -1.509; H 2.520 0.211 0.488; H 1.003 -1.361 -1.947; H -2.033 -1.589 -0.127; O 0.351 -0.065 4.071; H 0.855 0.742 3.809; H 0.178 -0.516 3.214; O 2.008 -1.661 5.555; H 1.403 -1.078 5.030; H 1.727 -1.542 6.474; O 0.111 3.865 1.620; H -0.357 3.012 1.465; H 0.775 3.874 0.899; O -2.339 -3.318 0.438; H -3.006 -3.728 -0.133; H -1.470 -3.652 0.097; O 0.580 -0.421 -3.641; H 1.127 -0.071 -4.358; H 0.419 0.335 -3.014; O 0.155 -3.993 -0.451; H 0.159 -4.491 -1.282; H 0.490 -3.081 -0.690; O -2.314 1.762 -3.084; H -2.442 0.828 -3.348; H -1.489 1.701 -2.538; O -2.137 -1.125 -3.228; H -2.041 -1.018 -2.246; H -1.223 -1.008 -3.556; O 1.854 2.049 3.073; H 1.288 2.811 2.835; H 1.904 1.554 2.211; O -3.868 1.094 -0.746; H -3.509 1.506 -1.557; H -3.188 0.398 -0.562; O 3.559 -1.351 -0.118; H 4.126 -1.096 -0.860; H 2.661 -1.508 -0.521; O 1.892 3.227 -0.494; H 2.780 3.530 -0.736; H 2.014 2.343 -0.050"}, {"species": "[SnF₂(OH)₂]²⁻", "spin": "singlet", "coordination_number": 4, "shape": "seesaw", "opposite_each_other": ["F and F"], "bonds_to_the_centre": [{"donor": "F", "B3LYP-D4_lengths_Å": [2.233, 2.3], "ωB97M-V_bond_orders": [0.33, 0.29]}, {"donor": "OH", "B3LYP-D4_lengths_Å": [2.143, 2.144], "ωB97M-V_bond_orders": [0.54, 0.54]}], "ωB97M-V_charges_e": {"Sn": 0.98, "F, on average": -0.81, "OH, on average": -0.69}, "most_positive_proton": {"on": "O", "ωB97M-V_charge_e": 0.357, "B3LYP-D4_bond_length_Å": 0.97}, "ωB97M-V_levels_eV": {"highest filled": -7.802, "lowest empty": 1.152}, "ωB97M-V_dipole_D": 6.06, "ωB97M-V_SMD_solvation_energy_kJ_per_mol": -893.1, "CCSD_T1_diagnostic": 0.0186, "B3LYP-D4_zero_point_energy_kJ_per_mol": 68.8, "symmetry_number": 2, "searched": {"relaxations by the learned potential": 264, "constitutions ranked by DFT": 10, "forms that DFT began to relax": 7}, "B3LYP-D4_harmonic_wavenumbers_cm⁻¹": "95 101 145 173 192 216 260 276 290 378 414 700 710 3778 3780", "B3LYP-D4_atoms_Å": "Sn 0.000 0.000 0.000; F -1.486 0.959 -1.471; F 1.286 -0.066 1.824; O -1.471 0.701 1.393; O 0.942 1.907 -0.260; H 0.431 2.342 -0.962; H -2.195 1.036 0.840", "its_clusters_with_outer_waters": [{"hydrogen_bonds_given_to_the_outer_waters": 2, "hydrogen_bonds_taken_from_them": 7, "ωB97M-V_charge_on_them_e": -0.58, "B3LYP-D4_bonds_to_the_centre_Å": {"F": [2.308, 2.419], "OH": [2.127, 2.128]}, "ωB97M-V_chemical_potential_less_that_with_no_outer_waters_kJ_per_mol": -55.2}], "the_first_cluster's_B3LYP-D4_atoms_Å": "Sn 0.000 0.000 0.000; F -1.279 0.599 -1.825; F 1.299 0.235 2.027; O -1.162 1.444 1.047; O 1.412 1.449 -0.658; H 1.650 1.363 -1.597; H -2.003 1.598 0.577; O -3.459 1.776 -0.852; H -2.688 1.366 -1.312; H -3.332 2.746 -0.940; O 1.135 4.025 -0.319; H 1.232 3.026 -0.447; H 0.692 4.096 0.560; O -3.014 4.542 -0.964; H -2.169 4.600 -1.497; H -3.667 5.065 -1.454; O 1.725 2.378 3.497; H 1.505 2.134 4.408; H 1.568 1.554 2.965; O 3.752 -0.344 1.188; H 3.775 0.047 0.302; H 2.841 -0.135 1.513; O 2.349 2.178 -3.397; H 2.927 1.996 -4.153; H 2.626 3.064 -3.055; O -2.342 5.489 1.609; H -2.603 5.185 0.712; H -1.590 4.905 1.851; O -0.688 4.611 -2.282; H -0.632 3.789 -2.832; H -0.033 4.449 -1.556; O 2.975 4.618 -2.253; H 2.352 4.560 -1.490; H 2.638 5.349 -2.794; O -0.244 3.700 2.037; H 0.435 3.386 2.675; H -0.619 2.844 1.656; O 0.231 -1.407 3.805; H 0.653 -0.816 3.132; H 0.773 -2.209 3.803; O -0.422 2.254 -3.683; H 0.559 2.193 -3.653; H -0.735 1.609 -2.997"}], "run_times": ["a search by a learned potential (OrbMol-v2, with a cheap continuum), with single points by B3LYP-D4 in C-PCM water in PySCF, 3 runs (3 to 11 atoms): 18 to 76 s each on 8 vCPUs (AMD EPYC).", "relaxation of the likeliest forms by B3LYP-D4 in C-PCM water, in PySCF (11 atoms): 216 s on 8 vCPUs (AMD EPYC).", "a search by a learned potential (OrbMol-v2, with a cheap continuum), with single points and forces by B3LYP-D4 in C-PCM water in PySCF, 2 runs (11 to 13 atoms): 93 to 118 s each on 8 vCPUs (AMD EPYC, Intel Xeon).", "relaxation of the likeliest forms by B3LYP-D4 in C-PCM water, in PySCF, 3 runs (3 to 10 atoms): 17 to 93 s each on 4 vCPUs (AMD EPYC, Intel Xeon).", "vibrations by B3LYP-D4 in C-PCM water, in PySCF, 4 runs (2 to 11 atoms): 5 to 245 s each on 4 vCPUs (AMD EPYC, Intel Xeon).", "def2-TZVPD single points in PySCF, in four functionals in SMD water, and in ωB97M-V also in C-PCM and a vacuum, 7 runs (2 to 11 atoms): 5 to 296 s each on 4 vCPUs (AMD EPYC, Intel Xeon).", "a search of outer waters by a learned potential (OrbMol-v2, with a cheap continuum), 2 runs (43 to 47 atoms): 470 to 670 s each on 32 vCPUs (AMD EPYC, Intel Xeon).", "relaxation with outer waters by B3LYP-D4 in C-PCM water, in PySCF, 2 runs (43 to 47 atoms): 585 to 905 s each on 16 vCPUs (AMD EPYC, Intel Xeon).", "vibrations with outer waters by B3LYP-D4 in C-PCM water, in PySCF, 3 runs (43 to 47 atoms): 1,125 to 1,749 s each on 32 vCPUs (AMD EPYC).", "def2-TZVPD single points in PySCF, in three functionals in SMD water, 2 runs (43 to 47 atoms): 587 to 981 s each on 16 vCPUs (AMD EPYC, Intel Xeon).", "a search for forms with more bound waters by a learned potential (OrbMol-v2, with a cheap continuum), with single points by B3LYP-D4 in C-PCM water in PySCF (10 atoms): 32 s on 8 vCPUs (AMD EPYC).", "relaxation by B3LYP-D4 in C-PCM water, in PySCF (2 atoms): 17 s on 4 vCPUs (AMD EPYC)."]}